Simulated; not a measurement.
{"material": "amorphous Si₈₈Ti₁₂ oxide", "nominal_atomic_percent": {"O": 66.67, "Si": 29.33, "Ti": 4.0}, "how_its_cells_were_made": "The learned potential PET-MAD-S 1.6 cooled 6 melts of about 99 atoms (starting temperature 4200 to 4500 K) at 91 to 99 K/ps, with its pressure corrected to DFT's, to 45% of their starting temperature, and then to 300 K in a few ps. VASP, in r²SCAN+rVV10 without spin, then relaxed each glass's atoms and volume at 0 K. Springs kept the hot anions from pairing. So fast a quench leaves more disorder than a real glass has, and the composition may really crystallise or unmix.", "cell": "Number 6 of 6. One cell's values scatter about the glass's.", "atoms_in_the_cell": {"O": 66, "Si": 29, "Ti": 4}, "structure": {"method": "A learned potential's quench, last relaxed in r²SCAN+rVV10 by our DFT code.", "cubic_cell_side_angstrom": 11.156, "positions_angstrom": {"O": [[9.48, 9.74, 9.11], [4.19, 10.61, 4.02], [3.86, 10.61, 6.63], [10.59, 4.34, 6.67], [8.58, 0.79, 9.74], [8.71, 2.01, 2.94], [0.61, 8.54, 9.23], [11.11, 4.7, 1.16], [10.52, 9.13, 6.88], [1.73, 4.27, 5.12], [8.07, 5.56, 5.92], [5.89, 0.35, 2.14], [7.3, 4.23, 3.85], [6.87, 7.25, 9.31], [2.71, 10.1, 8.92], [4.89, 8.72, 8.15], [6.4, 9.37, 3.6], [7.9, 5.23, 0.19], [5.56, 5.05, 1.32], [2.58, 8.33, 6.98], [7.47, 6.92, 3.62], [8.03, 11.15, 7.25], [6.26, 3.88, 10.01], [8.66, 8.88, 4.9], [2.69, 6.7, 4.89], [1.76, 10.84, 5.06], [8.37, 4.94, 8.63], [2.93, 2.39, 9.64], [1.3, 10.45, 2.46], [5.11, 8.46, 10.74], [4.37, 9.32, 1.85], [7.35, 2.59, 7.94], [9.66, 7.12, 8.42], [8.74, 2.6, 5.42], [0.04, 9.03, 4.33], [6.0, 4.76, 7.59], [3.32, 4.96, 2.95], [10.2, 0.19, 1.31], [4.54, 3.83, 5.61], [5.7, 6.02, 5.19], [0.8, 10.61, 10.86], [0.86, 5.87, 3.26], [10.15, 2.42, 11.14], [2.51, 8.76, 0.0], [8.52, 8.84, 2.21], [9.85, 4.37, 3.62], [6.09, 1.66, 5.5], [10.61, 0.43, 3.88], [4.36, 1.94, 0.73], [1.77, 2.33, 0.78], [0.38, 1.44, 9.06], [3.91, 6.03, 7.1], [11.15, 2.49, 2.22], [3.7, 6.85, 1.2], [6.76, 2.79, 1.2], [10.26, 6.9, 5.7], [6.87, 9.91, 9.35], [9.78, 6.6, 2.26], [1.62, 3.31, 7.6], [3.32, 4.35, 0.33], [10.95, 8.73, 1.22], [9.09, 7.62, 11.04], [3.46, 1.63, 5.18], [1.36, 5.96, 7.1], [5.03, 2.56, 3.25], [0.78, 3.78, 10.18]], "Si": [[7.15, 5.69, 4.59], [1.4, 2.75, 9.1], [7.76, 8.51, 3.6], [5.03, 5.15, 6.39], [4.81, 2.45, 4.85], [3.53, 9.44, 7.67], [6.64, 4.22, 0.42], [7.0, 4.02, 8.57], [10.15, 8.48, 5.43], [3.94, 8.34, 0.67], [0.35, 3.21, 0.64], [5.94, 8.59, 9.38], [5.23, 10.21, 2.87], [5.54, 1.91, 1.84], [0.29, 10.24, 1.23], [3.96, 5.29, 1.48], [1.05, 4.42, 6.6], [10.38, 8.59, 8.4], [10.15, 1.33, 2.59], [1.68, 9.48, 9.99], [2.18, 5.41, 4.02], [9.57, 7.91, 1.39], [8.18, 10.69, 8.8], [8.66, 3.31, 3.95], [0.65, 10.49, 3.98], [10.68, 5.3, 2.58], [3.14, 2.75, 0.06], [2.62, 6.8, 6.51], [3.32, 0.04, 5.22]], "Ti": [[8.32, 6.39, 9.96], [7.61, 1.62, 6.46], [9.51, 5.76, 6.94], [10.3, 0.91, 10.31]]}}, "density": {"method": "The volume that VASP's r²SCAN+rVV10 gave after the learned potential's quench.", "known_error": "It was 4% from the measured density (root mean square) in 45 oxide glasses and dense films.", "g_per_cm3": 2.47}, "thermal_conductivity": {"method": "Calculated by the harmonic theory of Allen and Feldman, in r²SCAN+rVV10 without spin, by our plane-wave PAW DFT code. That relaxed the cell's atoms again at its volume, to 0.003 eV/Å, and found its force constants by perturbation theory, at 500 eV and Γ. They were interpolated to 4×4×4 wavevectors, with the long-ranged forces of the Born charges. A mode's diffusivity sums its couplings to the others by the heat flux, and we gave that sum's delta function a Gaussian's standard deviation of 1.5 meV, which is four spacings of the lower half of the modes. The modes have Bose–Einstein statistics, and the structure is frozen at every temperature. Anharmonicity, the long free paths of sound waves, any electrons' heat and a film's interfaces are left out.", "known_error": "It usually reads low, and it failed its check on films. For about 55 bulk oxide glasses at room temperature, it gave a median 0.8 of the measured value, and 0.65 to 1.1 for eight in ten. About a quarter of those were measured as diffusivities, which we multiplied by our own heat capacities. For 19 oxide and nitride films the median was 0.8 too, but that range was 0.5 to 1.6, and it predicted the changes between one laboratory's films no better than assuming none. In–Zn and In–Ga–Zn oxides read 0.45 to 0.75, and no oxide of Hf or Zr could be checked. Other temperatures are nearly unchecked, and the cold values can be much lower still, as Si₃N₄'s was at 100 K.", "at_300_k_w_per_m_k": 0.933, "along_x_y_and_z_at_300_k_w_per_m_k": [0.875, 0.876, 1.05], "by_temperature_w_per_m_k": {"100 K": 0.474, "150 K": 0.652, "200 K": 0.775, "250 K": 0.865, "300 K": 0.933, "400 K": 1.03, "500 K": 1.09, "600 K": 1.13}}, "dielectric_response": {"method": "Perturbation theory in r²SCAN+rVV10 by our DFT code, on a shifted 2×2×2 mesh, with the ions' part from the harmonic modes at Γ. One soft mode can dominate that part in a cell.", "known_error": "These weren't themselves checked against measurements. In 356 oxide cells both constants were a median 2% above those of a method in VASP, whose static constant erred by about 25% against measured oxides. That one was 1.6 to 1.8 times too high for five of nine films with much La or Zr, and only 0.4 to 0.6 of the four highest measured constants, those of Nb₂O₅, SrTa₂O₆, LaLuO₃ and a bismuth borate.", "electronic_dielectric_constant": 2.43, "static_dielectric_constant": 4.77, "mean_born_charges_e": {"O": -1.7, "Si": 3.35, "Ti": 3.69}}, "run_times": ["r²SCAN+rVV10 relaxation, perturbation theory with a field and Allen–Feldman sums in our DFT code (99 atoms): 431 s on 16 vCPUs (AMD EPYC)."]}